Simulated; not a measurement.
{"formula": "La5Bi3", "space_group": "P6_3/mcm", "property": "phonon-limited electrical resistivity", "method": {"name": "An attempt at harmonic phonons and their coupling to the electrons by linear response in r²SCAN, without spin–orbit coupling, and then at the Boltzmann equation, whose result our own script scales to the converged plasma energy", "program": "dft", "known_error": "In our tests it gave 0.35 to 1.6 times the measured resistivities of 37 compounds, and typically 0.85 times."}, "notes": ["Spin fluctuations are left out, and if they are strong here they would add to the resistivity. Spin–orbit coupling is left out, which may matter with Bi.", "The second relaxation and the linear response have no dispersion forces."], "caution": "Some of these results are doubtful; see the notes after them.", "values": {"resistivity_300K_microohm_cm": null}, "structure": {"cell": {"a": 9.688, "c": 6.7}, "sites": [["La", "4d", "1/3", "2/3", 0], ["La", "6g", 0.2522, 0, 0.25], ["Bi", "6g", 0.6156, 0, 0.25]], "relaxed_in": "r²SCAN+rVV10", "starting_structure": "a calculated one from the Materials Project"}, "ground_state": {"method": "r²SCAN+rVV10", "program": "dft", "energy_above_hull_meV_per_atom": 12, "magnetic_order": "ferromagnetic", "kind_of_order_is_decided_in_this_method": false}, "notes_on_the_results": {"notes": ["No value is given. The ground state has moments, which a run in PBEsol didn't keep, and this calculation is of the crystal without them.", "The run's numbers follow all the same. They may be far off.", "The DFT code relaxed the crystal again in r²SCAN, where its volume is 1.8% larger. Linear response gave its harmonic phonons and their coupling to the electrons, on a mesh that stands for a supercell 13 Å wide. The electrons' smearing of 0.4 eV, with which the phonons were calculated, can hide a weak charge-density wave. For the sums over the Fermi surface, the phonons and their coupling were interpolated onto a much denser mesh.", "By the Boltzmann equation, phonons give a perfect crystal 87.1 μΩ cm at 300 K, as the inverse of its mean conductivity. It is 165 in the plane of a and b, and 44.8 along c.", "Carriers, in r²SCAN: a plasma energy of 2.55 eV, 1.07 states per eV per atom at the Fermi level, and a root mean square speed of 0.28 × 10⁶ m/s. The plasma energy is a root mean square over directions. It is 1.83 in the plane of a and b, and 3.58 along c. The density of states is averaged over much less than 0.1 eV, and a mean over that range differs from it.", "Scattering: λ = 0.44, and λ_tr = 0.48 with each collision counted by how much it turns the current. Half of λ_tr comes from phonons under 9.4 meV. The lifetime, by Drude's formula, is 8.65 fs.", "In μΩ cm, the resistivity is 1207 λ_tr over the square of the plasma energy in eV, times 0.99 for how fully 300 K excites the phonons, and times 0.99 for the rest: the current favours the states that scatter least, and the bands change within kT of the Fermi level. With only the temperature and the phonons' excitation changed, as in Ziman's formula, it rises by 0.342% per K at 300 K, and falls to 18.8 μΩ cm at 77 K, where that formula errs high. Half of the resistivity at 77 K comes from phonons under 9.0 meV.", "The mean free path, weighted by the current, is 3.10 nm. A square wire 8 nm wide along c, the best of three directions at right angles, would have 51.2 μΩ cm, if its walls scatter every electron diffusely. Wires in other directions may differ: in our two tests on cubic metals, they gave up to 7% more in NiAl, and about twice as much in ReO₃.", "By Drude's formula, the resistivity is scaled from the plasma energy on the Fermi surface's mesh to the converged one. The mean free path isn't scaled, and its change with the mesh isn't given. With an eighth of the points on the mesh for the Fermi surface, the resistivity comes out within 1%, and the wire's differs by under 1%. The full mesh's density of states is within 3% of the converged one. The phonons' own mesh wasn't refined.", "The remaining notes are on the crystal's structure and ground state.", "Learned potentials relaxed some other structures of this formula and put them higher, and DFT didn't calculate them, so one may still be lower.", "The magnetic order is undecided, since the lowest states are too close to rank with confidence. DFT often gives a metal weak moments that the real one lacks, so this one's may not be real."]}, "run_times": {"this_property": ["r²SCAN single point, 2 runs (16 atoms): 14 s (36 k-points) and 38 s (200 k-points) on 4 vCPUs (AMD EPYC).", "r²SCAN relaxation (16 atoms, 96 k-points, 4 steps): 14 s on 16 vCPUs (AMD EPYC).", "r²SCAN DFPT electron–phonon coupling with its ground state, Boltzmann resistivity and Eliashberg equations (16 atoms, 4×4×4 k-mesh, 2×2×2 q-mesh, 12×12×12 fine k- and q-mesh): 32 min on 60 vCPUs (Intel Xeon).", "Together these used 32 vCPU-hours."]}}